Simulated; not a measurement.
{"formula": "MnInF5", "space_group": "C2/c", "property": "infrared spectrum", "method": {"name": "r²SCAN+U (U = 1.7 eV on Mn), from the harmonic vibrations at Γ and the Born charges, with those charges from Berry phases, and with the electronic permittivity in HSE06", "program": "dft", "known_error": "In our tests of r²SCAN on 200 measured infrared and Raman lines of 41 crystals, half of the frequencies were within 1.6% and nine in ten within 7%, soft ones worst, but no intensity was compared with a measurement; none of those tests was on a magnet."}, "notes": ["In our tests HSE06's electronic permittivity was 5% below the measured one in MnO, and 7 to 25% below PBEsol+U's in four oxides.", "By symmetry, the optical modes are 8Ag + 10Bg, seen in Raman spectra alone; and 10Au + 11Bu, seen in infrared spectra alone.", "Only a few kinds of bond are examined in naming a mode's motion, so it may also stretch others.", "The lines are at their harmonic, transverse frequencies. Stability away from Γ wasn't calculated. Intensities are areas, averaged over directions and for a mole of the formula as it's written. A relative one has the largest as 100, and is null where symmetry forbids the line. Brackets give the direction of the field that is absorbed. Only the main shares of the kinetic energy are given.", "The remaining notes are on the crystal's structure and ground state.", "In our tests on five chlorides and bromides, the gap in r²SCAN with a U was up to 1.5 eV too narrow. We have tested no fluoride, whose gap may be several eV too narrow.", "r²SCAN+U can choose the wrong magnetic order, or give one to a crystal that really has none."], "caution": "Some of these results are doubtful; see the notes after them.", "structure": {"cell": {"a": 8.978, "b": 6.526, "c": 7.869, "beta": 116.07}, "sites": [["Mn", "4e", 0, 0.472, 0.25], ["In", "4a", 0, 0, 0], ["F", "4e", 0, 0.1211, 0.25], ["F", "8f", 0.0262, 0.3068, 0.9563], ["F", "8f", 0.2498, 0.4532, 0.3602]], "relaxed_in": "r²SCAN+U (U = 1.7 eV on Mn)", "starting_structure": "a calculated one from the Alexandria database"}, "values": {"infrared_active_lines": 21, "strongest_line_cm-1": 540, "its_intensity_km_per_mol": 449, "total_intensity_km_per_mol": 1693, "highest_polar_longitudinal_frequency_cm-1": 636, "lines": [{"frequency_cm-1": 15, "symmetry": "Bu (⊥ b)", "relative_intensity": 15, "raman_active": false, "kinetic_energy": "F 54%, In 34%"}, {"frequency_cm-1": 46, "symmetry": "Bg", "relative_intensity": null, "raman_active": true, "kinetic_energy": "F 97%"}, {"frequency_cm-1": 56, "symmetry": "Bg", "relative_intensity": null, "raman_active": true, "kinetic_energy": "F 55%, Mn 45%"}, {"frequency_cm-1": 68, "symmetry": "Bg", "relative_intensity": null, "raman_active": true, "kinetic_energy": "F 99%"}, {"frequency_cm-1": 91, "symmetry": "Ag", "relative_intensity": null, "raman_active": true, "kinetic_energy": "F 100%"}, {"frequency_cm-1": 93, "symmetry": "Au (∥ b)", "relative_intensity": 2, "raman_active": false, "kinetic_energy": "F 91%"}, {"frequency_cm-1": 102, "symmetry": "Bu (⊥ b)", "relative_intensity": 2, "raman_active": false, "kinetic_energy": "F 93%"}, {"frequency_cm-1": 110, "symmetry": "Bu (⊥ b)", "relative_intensity": 12, "raman_active": false, "kinetic_energy": "F 57%, Mn 39%"}, {"frequency_cm-1": 122, "symmetry": "Au (∥ b)", "relative_intensity": 15, "raman_active": false, "kinetic_energy": "F 55%, In 35%"}, {"frequency_cm-1": 123, "symmetry": "Bu (⊥ b)", "relative_intensity": 14, "raman_active": false, "kinetic_energy": "In 45%, F 43%"}, {"frequency_cm-1": 124, "symmetry": "Ag", "relative_intensity": null, "raman_active": true, "kinetic_energy": "F 99%"}, {"frequency_cm-1": 128, "symmetry": "Au (∥ b)", "relative_intensity": 6, "raman_active": false, "kinetic_energy": "F 94%"}, {"frequency_cm-1": 162, "symmetry": "Ag", "relative_intensity": null, "raman_active": true, "kinetic_energy": "Mn 75%, F 25%"}, {"frequency_cm-1": 166, "symmetry": "Au (∥ b)", "relative_intensity": 18, "raman_active": false, "kinetic_energy": "F 41%, In 32%, Mn 26%"}, {"frequency_cm-1": 178, "symmetry": "Bu (⊥ b)", "relative_intensity": 18, "raman_active": false, "kinetic_energy": "F 81%"}, {"frequency_cm-1": 181, "symmetry": "Ag", "relative_intensity": null, "raman_active": true, "kinetic_energy": "F 98%"}, {"frequency_cm-1": 186, "symmetry": "Au (∥ b)", "relative_intensity": 0, "raman_active": false, "kinetic_energy": "In 52%, F 48%"}, {"frequency_cm-1": 191, "symmetry": "Bu (⊥ b)", "relative_intensity": 9, "raman_active": false, "kinetic_energy": "F 81%"}, {"frequency_cm-1": 198, "symmetry": "Bg", "relative_intensity": null, "raman_active": true, "kinetic_energy": "F 96%"}, {"frequency_cm-1": 207, "symmetry": "Ag", "relative_intensity": null, "raman_active": true, "kinetic_energy": "F 80%, Mn 20%"}, {"frequency_cm-1": 214, "symmetry": "Bg", "relative_intensity": null, "raman_active": true, "kinetic_energy": "F 63%, Mn 37%"}, {"frequency_cm-1": 217, "symmetry": "Bu (⊥ b)", "relative_intensity": 28, "raman_active": false, "kinetic_energy": "F 49%, In 42%"}, {"frequency_cm-1": 223, "symmetry": "Au (∥ b)", "relative_intensity": 0, "raman_active": false, "kinetic_energy": "In 51%, F 36%"}, {"frequency_cm-1": 247, "symmetry": "Bg", "relative_intensity": null, "raman_active": true, "kinetic_energy": "F 50%, Mn 50%"}, {"frequency_cm-1": 256, "symmetry": "Bg", "relative_intensity": null, "raman_active": true, "kinetic_energy": "F 51%, Mn 49%"}, {"frequency_cm-1": 257, "symmetry": "Au (∥ b)", "relative_intensity": 12, "raman_active": false, "kinetic_energy": "F 76%, Mn 17%", "motion": "stretches Mn–F"}, {"frequency_cm-1": 273, "symmetry": "Ag", "relative_intensity": null, "raman_active": true, "kinetic_energy": "F 100%", "motion": "stretches Mn–F"}, {"frequency_cm-1": 291, "symmetry": "Bu (⊥ b)", "relative_intensity": 2, "raman_active": false, "kinetic_energy": "Mn 61%, In 31%"}, {"frequency_cm-1": 319, "symmetry": "Au (∥ b)", "relative_intensity": 12, "raman_active": false, "kinetic_energy": "F 47%, In 43%"}, {"frequency_cm-1": 420, "symmetry": "Bg", "relative_intensity": null, "raman_active": true, "kinetic_energy": "F 100%", "motion": "stretches In–F"}, {"frequency_cm-1": 421, "symmetry": "Ag", "relative_intensity": null, "raman_active": true, "kinetic_energy": "F 99%", "motion": "stretches In–F and Mn–F"}, {"frequency_cm-1": 450, "symmetry": "Bu (⊥ b)", "relative_intensity": 47, "raman_active": false, "kinetic_energy": "F 88%", "motion": "stretches In–F"}, {"frequency_cm-1": 455, "symmetry": "Bg", "relative_intensity": null, "raman_active": true, "kinetic_energy": "F 94%", "motion": "stretches In–F and Mn–F"}, {"frequency_cm-1": 471, "symmetry": "Au (∥ b)", "relative_intensity": 48, "raman_active": false, "kinetic_energy": "F 86%", "motion": "stretches In–F"}, {"frequency_cm-1": 496, "symmetry": "Bu (⊥ b)", "relative_intensity": 7, "raman_active": false, "kinetic_energy": "F 89%", "motion": "stretches In–F"}, {"frequency_cm-1": 540, "symmetry": "Bu (⊥ b)", "relative_intensity": 100, "raman_active": false, "kinetic_energy": "F 86%", "motion": "stretches In–F and Mn–F"}, {"frequency_cm-1": 556, "symmetry": "Au (∥ b)", "relative_intensity": 11, "raman_active": false, "kinetic_energy": "F 90%", "motion": "stretches In–F and Mn–F"}, {"frequency_cm-1": 558, "symmetry": "Ag", "relative_intensity": null, "raman_active": true, "kinetic_energy": "F 100%", "motion": "stretches In–F and Mn–F"}, {"frequency_cm-1": 580, "symmetry": "Bg", "relative_intensity": null, "raman_active": true, "kinetic_energy": "F 94%", "motion": "stretches In–F and Mn–F"}]}, "ground_state": {"method": "r²SCAN+U", "program": "dft", "energy_above_hull_meV_per_atom": 39, "magnetic_order": "antiferromagnetic"}, "notes_on_the_results": {"notes": ["The Born charges, as means over directions and each element's atoms, are 2.40 for Mn, 3.18 for In and −1.12 for F. A line's dipole needn't follow from the mean Born charges, since their principal values run from −1.85 to −0.66 for F.", "The polar mode at 15 cm⁻¹ is so soft that a small error in the forces would move it far.", "The lowest vibration at Γ, at 15 cm⁻¹, is too near zero to tell whether the crystal would distort."]}, "run_times": {"this_property": ["r²SCAN+U finite-difference Γ-point phonons with their ground state (14 atoms, 75 k-points, spin-polarised): 4.3 min on 16 vCPUs (AMD EPYC).", "r²SCAN+U single point with Berry-phase polarisation, 22 runs (14 atoms, 6×6×6 k-mesh, spin-polarised): 21 to 39 s each on 16 vCPUs (AMD EPYC), summing to 11 min.", "HSE06 single point (14 atoms, 30 k-points, spin-polarised): 28 s on 16 vCPUs (AMD EPYC).", "HSE06 DFPT permittivity and Born charges with their ground state (14 atoms, 30 k-points, further k-points of its own for the field's response, spin-polarised): 4.7 min on 32 vCPUs (AMD EPYC).", "Together these used 6.7 vCPU-hours."]}}